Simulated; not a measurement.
{"molecule": "TiF2(OH)2", "what": "How difluorodihydroxotitanium ionises, takes up an electron and breaks into ions, in the gas", "formula": "H2F2O2Ti", "ligands": {"OH": "hydroxo"}, "about": "Each species is calculated as one molecule in vacuum, in its lowest form found. Molecules are chosen to fill series, and some have never been made.", "series": ["The ions of MF2(OH)2, in the gas", "The ions of Ti(OH)2X2, in the gas", "The ions of TiF2X2, in the gas", "The ions of TiFₙ(OH)2, in the gas", "The ions of TiF₄₋ₙ(OH)ₙ, in the gas", "The ions of TiF2(OH)ₙ, in the gas", "Ions by the loss of F from MF2(OH)2, in the gas", "Ions by the loss of X from Ti(OH)2X2, in the gas", "Ions by the loss of F from TiF2X2, in the gas", "Ions by the loss of F from TiF₄₋ₙ(OH)ₙ, in the gas", "Ions by the loss of F from TiF2(OH)ₙ, in the gas", "Ions by the loss of OH from MF2(OH)2, in the gas", "Ions by the loss of OH from Ti(OH)2X2, in the gas", "Ions by the loss of X from TiF2X2, in the gas", "Ions by the loss of OH from TiFₙ(OH)2, in the gas", "Ions by the loss of OH from TiF₄₋ₙ(OH)ₙ, in the gas"], "method": {"program": "PySCF 2.15.1, with density fitting. Our own code converges most of its orbitals, by direct minimisation, moves the atoms, and does some of its sums in a faster order.", "structures": "Relaxed in ωB97X-D3(BJ) and def2-TZVP (def2-SVP on C and H past 12 atoms), with core potentials beyond Kr, and with diffuse s and p functions for an anion. Differences of its forces gave the harmonic vibrations. Hirshfeld's charges and spins rest on spherical, spin-restricted Hartree–Fock atoms in their ground configurations, with fractional fillings.", "search": "A neutral's shapes, conformers and spins were searched with the learned potential OrbMol-v2, and then with DFT. Each ion was relaxed in its likely spins, first in def2-SVP, from the neutral's structure, from forms that the potential proposed and, with up to 8 atoms, from stretched and bent ones. It's the lowest form that any start reached, even if its bonds changed. Other isomers weren't searched for, and may lie lower.", "energies": "Differences of single points on those structures, with all electrons and scalar relativity (X2C), in x2c-TZVPPall with diffuse s, p and d functions (on H, x2c-TZVPall with a diffuse s). Each electronic state is the lowest found in ωB97X-D3(BJ), and the other methods start from it. Open shells are unrestricted, and so is a singlet where that was found to lower it. The main method is ωB97M-V, whose VV10 term is added after convergence, and B2GP-PLYP is a double hybrid. Each species has the spin that is lowest in ωB97M-V, unless all three other functionals put another lower. PBE0, and r²SCAN more so, tend to spread a hole or an extra electron too widely, which makes such ions too stable. An anion counts only if it holds its electron, in ωB97M-V and at its own structure, since the energy of one that doesn't depends on the basis.", "CCSD(T)": "On BHandHLYP's determinant of the same state, in x2c-QZVPPall with diffuse s to f functions (on H, x2c-TZVPPall with diffuse s and p). The empty orbitals are cut to the natural ones with fillings over about 10⁻⁴, and MP2 adds the rest. The valence is correlated, with the outer core of groups 1 to 12 and the filled d shell of groups 13 and 14. It isn't extrapolated to a complete basis.", "shared_terms": "Every method's value includes the same spin–orbit shift, from two-component X2C with Boettger's screening, in a split-valence basis, with 30% exact and 70% non-collinear Slater exchange, whose spin part is scaled where a transition metal's spin would otherwise change. In tests that scaling itself lowered a state by up to 0.14 eV (2% of an ionisation energy), and which states had it isn't recorded. The shift can also miss much of a degenerate level's lowering, which matters most in small radicals of heavy metals. Adiabatic values and thresholds are for 0 K, with the same unscaled zero-point energies. Vertical ones have none. An affinity is positive where the anion lies below the neutral.", "neutrals_whose_search_was_refined_in_PBE0-D3(BJ)_in_dft": ["TiF2(OH)2", "TiF(OH)2", "TiF2(OH)", "OH"]}, "checks_against_measurements": ["On 24 measured vertical ionisation energies of transition metals' compounds (d⁰ and d¹⁰ halides and oxides, metallocenes and two carbonyls), ωB97M-V is off by a mean of 0.22 eV (2.3%), which passes the limit of 5% that was set beforehand, as do its trends. It had no case like this one, so this counts as unchecked.", "On 23 measured adiabatic ionisation energies of transition metals' compounds (small oxides, carbonyls, Cp compounds and three monofluorides), ωB97M-V is off by a mean of 0.22 eV (2.9%), which passes the limit of 5% that was set beforehand, as do its trends. It had no case like this one, so this counts as unchecked.", "On 36 measured adiabatic electron affinities of transition metals' compounds (mostly oxides and carbonyls, with only two halides), ωB97M-V is off by a mean of 0.20 eV (9.8%), which passes the limit of 12% that was set beforehand, as do its trends. It had no case like this one, so this counts as unchecked.", "On 14 measured vertical detachment energies (two thirds of them of metal halides' closed-shell anions), ωB97M-V is off by a mean of 0.13 eV (2.7%), but that is too few to judge. It gave no value for 1 more. Its mean signed error is -2.0%, and its largest is 0.22 eV. Its differences between related molecules are 17% off, and 5 of the 5 that are clearly not zero have the right sign. The other methods' mean errors are PBE0-D3(BJ) 11.1% on 14, r²SCAN-D4 15.0% on 14, B2GP-PLYP-D3(BJ) 5.4% on 14, CCSD(T) 1.2% on 14.", "On 16 measured thresholds of dissociative ionisation (of halomethanes, three hydrides and three carbonyls), ωB97M-V is off by a mean of 0.25 eV (2.1%), which passes the limit of 3% that was set beforehand, as do its trends. It had no case like this one, so this counts as unchecked.", "Vertical affinities and the other thresholds have no check of their own."], "check_of_the_search": "120 of these molecules, of up to 25 atoms, were drawn at random and calculated again from other starts, with twice the search. Of 63 main-group ones, 59 kept their ionisation energies and adiabatic affinity within 0.05 eV (about 0.5% of an ionisation energy), and in 1 a value changed by over 0.2 eV or only one search found the ion. Of 57 with a transition metal, 54 kept their ionisation energies and adiabatic affinity within 0.05 eV (about 0.5% of an ionisation energy), and in none a value changed by over 0.2 eV or only one search found the ion.", "check_in_a_second_code": "Psi4 1.11 repeated ωB97M-V's single points for 56 small molecules drawn at random, from its own first guess and with no search for the electronic state. Of 99 adiabatic ionisation energies and affinities, 88 agree within 0.02 eV (about 0.2% of an ionisation energy, or 1% of an affinity), and 9 differ by over 0.1 eV. In 8 of those Psi4's total energies are the higher, as they would be if it stopped in a higher state. The median difference is 0.3 meV. ", "doubts": ["Some of these results are doubtful; see the notes after them."], "ionisation": {"vertical_ionisation_energy": {"eV": {"ωB97M-V": 12.52, "PBE0-D3(BJ)": 12.22, "r²SCAN-D4": 11.9, "B2GP-PLYP-D3(BJ)": 12.52, "CCSD(T)": 12.58}, "agreement": "They agree on its sign, and span 0.68 eV (5% of ωB97M-V's).", "of_which_eV": {"spin–orbit": 0.0}}, "adiabatic_ionisation_energy": {"eV": {"ωB97M-V": 11.42, "PBE0-D3(BJ)": 11.32, "r²SCAN-D4": 11.26, "B2GP-PLYP-D3(BJ)": 11.42, "CCSD(T)": 11.49}, "agreement": "They agree on its sign, and span 0.23 eV (2% of ωB97M-V's).", "of_which_eV": {"zero-point": -0.03, "spin–orbit": 0.0}}, "the_ion's_relaxation_from_the_neutral's_structure_in_ωB97M-V_eV": -1.07, "the_orbital_that_is_emptied_in_ωB97M-V": {"percent_on": {"O 2p": 85, "F 2p": 9, "Ti 3d": 5}, "rms_radius_Å": 1.2, "without_that_electron_it_is_a": "doublet"}}, "attachment": {"vertical_electron_affinity": {"eV": {"ωB97M-V": 0.01, "PBE0-D3(BJ)": 0.12, "r²SCAN-D4": 0.11, "B2GP-PLYP-D3(BJ)": -0.15, "CCSD(T)": -0.09}, "agreement": "They disagree on its sign, and span 0.27 eV.", "of_which_eV": {"spin–orbit": 0.0}}, "adiabatic_electron_affinity": {"eV": {"ωB97M-V": 1.05, "PBE0-D3(BJ)": 0.87, "r²SCAN-D4": 0.54, "B2GP-PLYP-D3(BJ)": 0.89, "CCSD(T)": 0.92}, "agreement": "They agree on its sign, and span 0.51 eV (49% of ωB97M-V's).", "of_which_eV": {"zero-point": 0.03, "spin–orbit": 0.0}}, "anion's_vertical_detachment_energy": {"eV": {"ωB97M-V": 1.99, "PBE0-D3(BJ)": 1.82, "r²SCAN-D4": 1.35, "B2GP-PLYP-D3(BJ)": 1.78, "CCSD(T)": 1.86}, "agreement": "They agree on its sign, and span 0.64 eV (32% of ωB97M-V's).", "of_which_eV": {"spin–orbit": 0.0}}, "the_ion's_relaxation_from_the_neutral's_structure_in_ωB97M-V_eV": -1.01, "the_extra_electron's_orbital_in_the_relaxed_anion_in_ωB97M-V": {"percent_on": {"Ti 3d": 75, "F 2p": 6, "beyond the free atoms' filled and partly filled shells": 10}, "rms_radius_Å": 1.1, "without_that_electron_it_is_a": "singlet"}}, "breaking": {"a_threshold_is": "The least energy that an electron has to bring, for two parts at rest in their lowest forms. An ion can appear later than that, since no barrier or rate of breaking is calculated, and attachment happens only at the molecule's resonances, which aren't calculated either. A negative threshold means that the step gives out energy. To break a bond into neutrals or an ion pair, an electron usually has to excite the molecule first, which can take several eV more than the energy given. Only the breaks that are listed were calculated, and another, such as one within a ligand or the loss of H2 or HX, may need less.", "breaks": [{"parts": [{"species": "TiF(OH)2", "name": "fluorodihydroxotitanium", "spins": {"TiF(OH)2": "doublet", "TiF(OH)2⁺": "singlet", "TiF(OH)2⁻": "singlet"}, "in_ωB97M-V_eV": {"adiabatic ionisation energy": 8.06, "adiabatic electron affinity": 0.41}}, {"species": "F", "name": "fluorine atom", "spins": {"F": "doublet", "F⁺": "triplet", "F⁻": "singlet"}, "in_ωB97M-V_eV": {"adiabatic ionisation energy": 17.43, "adiabatic electron affinity": 3.34}}], "thresholds": [{"bond dissociation energy at 0 K": "TiF2(OH)2 → TiF(OH)2 + F", "eV": {"ωB97M-V": 5.61, "PBE0-D3(BJ)": 5.64, "r²SCAN-D4": 6.03, "B2GP-PLYP-D3(BJ)": 5.75, "CCSD(T)": 5.79}, "agreement": "They agree on its sign, and span 0.42 eV (7% of ωB97M-V's).", "of_which_eV": {"zero-point": -0.09, "spin–orbit": 0.0}}, {"dissociative ionisation": "e⁻ + TiF2(OH)2 → TiF(OH)2⁺ + F + 2 e⁻", "eV": {"ωB97M-V": 13.67, "PBE0-D3(BJ)": 13.57, "r²SCAN-D4": 13.73, "B2GP-PLYP-D3(BJ)": 13.64, "CCSD(T)": 13.75}, "agreement": "They agree on its sign, and span 0.18 eV (1% of ωB97M-V's).", "of_which_eV": {"zero-point": -0.06, "spin–orbit": 0.0}, "dissociation_energy_of_TiF2(OH)2⁺_into_these_in_ωB97M-V_eV": 2.25}, {"dissociative ionisation": "e⁻ + TiF2(OH)2 → TiF(OH)2 + F⁺ + 2 e⁻", "eV": {"ωB97M-V": 23.04, "PBE0-D3(BJ)": 23.07, "r²SCAN-D4": 23.56, "B2GP-PLYP-D3(BJ)": 23.12, "CCSD(T)": 23.11}, "agreement": "They agree on its sign, and span 0.52 eV (2% of ωB97M-V's).", "of_which_eV": {"zero-point": -0.09, "spin–orbit": 0.0}, "dissociation_energy_of_TiF2(OH)2⁺_into_these_in_ωB97M-V_eV": 11.62}, {"dissociative attachment": "e⁻ + TiF2(OH)2 → TiF(OH)2⁻ + F", "eV": {"ωB97M-V": 5.2, "PBE0-D3(BJ)": 5.34, "r²SCAN-D4": 5.69, "B2GP-PLYP-D3(BJ)": 5.41, "CCSD(T)": 5.38}, "agreement": "They agree on its sign, and span 0.49 eV (9% of ωB97M-V's).", "of_which_eV": {"zero-point": -0.14, "spin–orbit": 0.0}, "dissociation_energy_of_TiF2(OH)2⁻_into_these_in_ωB97M-V_eV": 6.24}, {"dissociative attachment": "e⁻ + TiF2(OH)2 → TiF(OH)2 + F⁻", "eV": {"ωB97M-V": 2.27, "PBE0-D3(BJ)": 2.42, "r²SCAN-D4": 2.75, "B2GP-PLYP-D3(BJ)": 2.39, "CCSD(T)": 2.45}, "agreement": "They agree on its sign, and span 0.48 eV (21% of ωB97M-V's).", "of_which_eV": {"zero-point": -0.09, "spin–orbit": 0.0}, "dissociation_energy_of_TiF2(OH)2⁻_into_these_in_ωB97M-V_eV": 3.32}, {"ion pair": "e⁻ + TiF2(OH)2 → TiF(OH)2⁺ + F⁻ + e⁻", "eV": {"ωB97M-V": 10.33, "PBE0-D3(BJ)": 10.36, "r²SCAN-D4": 10.44, "B2GP-PLYP-D3(BJ)": 10.29, "CCSD(T)": 10.41}, "agreement": "They agree on its sign, and span 0.15 eV (1% of ωB97M-V's).", "of_which_eV": {"zero-point": -0.06, "spin–orbit": 0.0}}]}, {"parts": [{"species": "TiF2(OH)", "name": "difluoro(hydroxo)titanium", "spins": {"TiF2(OH)": "doublet", "TiF2(OH)⁺": "singlet", "TiF2(OH)⁻": "singlet"}, "in_ωB97M-V_eV": {"adiabatic ionisation energy": 8.72, "adiabatic electron affinity": 0.7}}, {"species": "OH", "name": "hydroxyl radical", "spins": {"OH": "doublet", "OH⁺": "triplet", "OH⁻": "singlet"}, "in_ωB97M-V_eV": {"adiabatic ionisation energy": 12.98, "adiabatic electron affinity": 1.7}}], "thresholds": [{"bond dissociation energy at 0 K": "TiF2(OH)2 → TiF2(OH) + OH", "eV": {"ωB97M-V": 4.39, "PBE0-D3(BJ)": 4.42, "r²SCAN-D4": 4.72, "B2GP-PLYP-D3(BJ)": 4.56, "CCSD(T)": 4.61}, "agreement": "They agree on its sign, and span 0.33 eV (8% of ωB97M-V's).", "of_which_eV": {"zero-point": -0.14, "spin–orbit": 0.0}}, {"dissociative ionisation": "e⁻ + TiF2(OH)2 → TiF2(OH)⁺ + OH + 2 e⁻", "eV": {"ωB97M-V": 13.11, "PBE0-D3(BJ)": 13.03, "r²SCAN-D4": 13.05, "B2GP-PLYP-D3(BJ)": 13.14, "CCSD(T)": 13.26}, "agreement": "They agree on its sign, and span 0.23 eV (2% of ωB97M-V's).", "of_which_eV": {"zero-point": -0.11, "spin–orbit": 0.0}, "dissociation_energy_of_TiF2(OH)2⁺_into_these_in_ωB97M-V_eV": 1.69}, {"dissociative ionisation": "e⁻ + TiF2(OH)2 → TiF2(OH) + OH⁺ + 2 e⁻", "eV": {"ωB97M-V": 17.37, "PBE0-D3(BJ)": 17.37, "r²SCAN-D4": 17.72, "B2GP-PLYP-D3(BJ)": 17.49, "CCSD(T)": 17.54}, "agreement": "They agree on its sign, and span 0.35 eV (2% of ωB97M-V's).", "of_which_eV": {"zero-point": -0.18, "spin–orbit": 0.0}, "dissociation_energy_of_TiF2(OH)2⁺_into_these_in_ωB97M-V_eV": 5.95}, {"dissociative attachment": "e⁻ + TiF2(OH)2 → TiF2(OH)⁻ + OH", "eV": {"ωB97M-V": 3.69, "PBE0-D3(BJ)": 3.86, "r²SCAN-D4": 4.15, "B2GP-PLYP-D3(BJ)": 3.97, "CCSD(T)": 3.97}, "agreement": "They agree on its sign, and span 0.46 eV (12% of ωB97M-V's).", "of_which_eV": {"zero-point": -0.17, "spin–orbit": 0.0}, "dissociation_energy_of_TiF2(OH)2⁻_into_these_in_ωB97M-V_eV": 4.74}, {"dissociative attachment": "e⁻ + TiF2(OH)2 → TiF2(OH) + OH⁻", "eV": {"ωB97M-V": 2.69, "PBE0-D3(BJ)": 2.84, "r²SCAN-D4": 3.11, "B2GP-PLYP-D3(BJ)": 2.82, "CCSD(T)": 2.83}, "agreement": "They agree on its sign, and span 0.42 eV (16% of ωB97M-V's).", "of_which_eV": {"zero-point": -0.14, "spin–orbit": 0.0}, "dissociation_energy_of_TiF2(OH)2⁻_into_these_in_ωB97M-V_eV": 3.73}, {"ion pair": "e⁻ + TiF2(OH)2 → TiF2(OH)⁺ + OH⁻ + e⁻", "eV": {"ωB97M-V": 11.41, "PBE0-D3(BJ)": 11.45, "r²SCAN-D4": 11.44, "B2GP-PLYP-D3(BJ)": 11.4, "CCSD(T)": 11.48}, "agreement": "They agree on its sign, and span 0.08 eV (1% of ωB97M-V's).", "of_which_eV": {"zero-point": -0.11, "spin–orbit": 0.0}}]}], "notes": ["In ωB97M-V the lowest dissociative ionisation here is e⁻ + TiF2(OH)2 → TiF2(OH)⁺ + OH + 2 e⁻, at 13.11 eV. It's the lowest in the other methods too.", "In ωB97M-V the lowest dissociative attachment here is e⁻ + TiF2(OH)2 → TiF(OH)2 + F⁻, at 2.27 eV. It's the lowest in the other methods too."]}, "structures": [{"species": "TiF2(OH)2", "spin": "singlet", "in_ωB97X-D3(BJ)": {"parts": [{"part": "Ti", "count": 1, "Hirshfeld_charge_e": 0.76}, {"part": "F", "count": 2, "distances_Å": {"Ti–F": 1.765}, "Hirshfeld_charge_e": -0.24}, {"part": "OH", "count": 2, "distances_Å": {"Ti–O": 1.776}, "Hirshfeld_charge_e": -0.14}], "angles_degrees": {"F–Ti–F": [109], "F–Ti–O": [109, 110], "O–Ti–O": [110]}, "zero_point_energy_eV": 0.82, "harmonic_wavenumbers_cm⁻¹": "133 166 195 208 224 232 268 352 435 720 774 810 818 3937 3949", "atoms_Å": "Ti 0.000 0.000 0.000; F -0.046 -1.228 -1.267; F 0.628 1.501 -0.677; O -1.640 0.274 0.624; H -2.285 0.979 0.694; O 1.066 -0.548 1.318; H 0.932 -0.762 2.243"}}, {"species": "TiF2(OH)2⁺", "spin": "doublet", "⟨S²⟩_in_ωB97M-V": 0.75, "starts_relaxed": {"by the learned potential": 28, "by DFT": 9}, "in_ωB97X-D3(BJ)": {"parts": [{"part": "Ti", "count": 1, "Hirshfeld_charge_e": 0.94, "Hirshfeld_spin": 0.0}, {"part": "F", "count": 2, "distances_Å": {"Ti–F": 1.718}, "Hirshfeld_charge_e": -0.15, "Hirshfeld_spin": 0.0}, {"part": "OH", "count": 1, "distances_Å": {"Ti–O": 1.715}, "Hirshfeld_charge_e": 0.01, "Hirshfeld_spin": 0.05}, {"part": "OH", "count": 1, "distances_Å": {"Ti–O": 2.094}, "Hirshfeld_charge_e": 0.35, "Hirshfeld_spin": 0.95}], "angles_degrees": {"F–Ti–F": [114], "F–Ti–O": [105, 108, 114, 116], "O–Ti–O": [99]}, "zero_point_energy_eV": 0.79, "harmonic_wavenumbers_cm⁻¹": "104 121 149 196 210 222 268 407 496 519 801 871 922 3622 3831", "atoms_Å": "Ti 0.000 0.000 0.000; F -0.406 -1.500 -0.732; F 0.982 1.013 -0.972; O -1.327 0.770 0.766; H -2.022 1.405 0.984; O 1.100 -0.525 1.703; H 1.022 -1.336 2.256"}}, {"species": "TiF2(OH)2⁻", "spin": "doublet", "⟨S²⟩_in_ωB97M-V": 0.75, "starts_relaxed": {"by the learned potential": 28, "by DFT": 9}, "in_ωB97X-D3(BJ)": {"parts": [{"part": "Ti", "count": 1, "Hirshfeld_charge_e": 0.43, "Hirshfeld_spin": 0.9}, {"part": "F", "count": 2, "distances_Å": {"Ti–F": 1.877}, "Hirshfeld_charge_e": -0.37, "Hirshfeld_spin": 0.02}, {"part": "OH", "count": 2, "distances_Å": {"Ti–O": 1.921}, "Hirshfeld_charge_e": -0.34, "Hirshfeld_spin": 0.03}], "angles_degrees": {"F–Ti–F": [110], "F–Ti–O": [106, 116], "O–Ti–O": [103]}, "zero_point_energy_eV": 0.788, "harmonic_wavenumbers_cm⁻¹": "113 145 152 164 180 312 323 544 560 599 602 622 649 3870 3872", "atoms_Å": "Ti 0.000 0.000 0.000; F 0.280 -1.497 -1.097; F 0.495 1.557 -0.925; O -1.804 0.276 0.599; H -1.930 0.850 1.360; O 0.942 -0.346 1.639; H 0.534 -0.960 2.256"}}], "notes_on_the_results": {"doubts": ["CCSD(T) is unsure, since its triples move it by 0.64 eV for the anion's vertical detachment energy.", "In the reference determinant of CCSD(T), TiF(OH)2⁻ is a mixture of spins (⟨S²⟩ is 0.47, against 0.00 for a pure singlet), which makes CCSD(T) less sure.", "In the reference determinant of CCSD(T), TiF2(OH)⁻ is a mixture of spins (⟨S²⟩ is 0.56, against 0.00 for a pure singlet), which makes CCSD(T) less sure."]}, "run_times": ["ωB97X-D3(BJ) relaxations of a neutral species, with its vibrations, and its single points in four functionals and with spin–orbit coupling, and its ions at that structure, its Hartree–Fock orbitals and its dipole in small fields, in PySCF, 5 runs (1 to 7 atoms): 14 to 652 s each on 4 vCPUs (AMD EPYC).", "CCSD(T) in a quadruple-zeta basis, in PySCF, 18 runs (5 to 7 atoms): 58 to 1,252 s each on 16 vCPUs (AMD EPYC, Intel Xeon).", "search over the ions' shapes, conformers and spins, with the learned potential OrbMol-v2, 3 runs (5 to 7 atoms): 27 to 48 s each on 4 vCPUs (AMD EPYC).", "ωB97X-D3(BJ) relaxations of a cation, with its vibrations, and its single points in four functionals and with spin–orbit coupling, in PySCF, 5 runs (1 to 7 atoms): 10 to 956 s each on 4 vCPUs (AMD EPYC, Intel Xeon).", "ωB97X-D3(BJ) relaxations of an anion, with its vibrations, and its single points in four functionals and with spin–orbit coupling, in PySCF, 5 runs (1 to 7 atoms): 13 to 1,444 s each on 4 vCPUs (AMD EPYC).", "CCSD(T) in a quadruple-zeta basis, in PySCF, 6 runs (1 to 2 atoms): 7 to 8 s each on 4 vCPUs (AMD EPYC)."]}